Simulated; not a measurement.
{"formula": "BaCo4Sb2O12", "space_group": "I4/m", "property": "lattice thermal conductivity", "of": {"temperature_K": 600}, "method": {"name": "the phonons' Boltzmann equation with three-phonon, four-phonon and isotope scattering, and wave-like tunnelling between branches, on forces from r²SCAN+U", "program": "The DFT code, phono3py 4.13 and FourPhonon 1.3, with our own scripts for the force constants", "known_error": "In our test of r²SCAN near 300 K on 44 crystals that are bonded in three dimensions, it lay typically 13% above single crystals' measured values and 50% above polycrystals', and one in ten was off by a factor of 2."}, "notes": ["The crystal is taken as perfectly ordered, and any mixing of its elements on one kind of site, as in a solid solution, would usually lower the conductivity, and greatly if their masses differ widely.", "The conductivity is a mean over directions, for the perfect lattice as it is at 0 K, whether or not that survives to this temperature.", "The force constants were fitted to the forces in 38 randomly displaced supercells, with Born charges found by perturbation theory with r²SCAN+U.", "The strongest bonds set the cubic forces' share, which says little of a loosely held atom.", "The carriers' medians are weighted by the heat that each mode carries, and that of the free path needn't be the product of the other two. These medians follow whichever modes still carry the heat, so more scattering can raise them.", "The carriers' speed along a direction is only its part that way, and the figures that name no direction are of the mean.", "Branches are counted from the lowest at each wavevector.", "The phonons' mesh has 90 wavevectors, and a listed mode's share of the heat is that of all its equivalent wavevectors together. The modes nearest Γ also stand for the longer waves that the mesh misses, so their shares, and those of the lowest frequencies, depend on the mesh.", "Tunnelling between branches is in the conductivity, and is left out of the shares of the heat and of the medians.", "An element's sites are numbered in the order in which the structure lists them.", "Wavevectors q are in the reciprocal axes of the conventional cell.", "The values leave out spin–orbit coupling.", "The remaining notes are on the crystal's structure and ground state.", "In a compound of low-spin Fe, Co or Ni without moments, the gap in r²SCAN+U can be too wide as well as too narrow."], "values": {"conductivity_W_per_m_K": 5.6, "conductivity_by_axis_W_per_m_K": {"a": 4.1, "b": 4.1, "c": 8.4}, "isotopically_pure_conductivity_W_per_m_K": 5.6, "conductivity_in_100_nm_grains_W_per_m_K": 4.3, "conductivity_by_axis_within_one_100_nm_grain_W_per_m_K": {"a": 3.1, "b": 3.1, "c": 6.6}, "frequency_below_which_heat_is_carried_in_100_nm_grains_cm-1": {"50%": 112, "90%": 299}, "percent_of_heat_by_the_lowest_three_branches_in_100_nm_grains": 39, "lattice_thermal_diffusivity_mm2_per_s": 1.7, "isochoric_heat_capacity_MJ_per_m3_K": 3.33, "heat_carriers": {"median_free_path_nm": 22, "median_speed_km_per_s": 3.2, "median_lifetime_ps": 6.3, "percent_of_heat_capacity_that_carries_half_the_heat": 0.86}, "heat_carriers_along_the_best_direction": {"median_speed_km_per_s": 2.4, "median_lifetime_ps": 5.3, "percent_of_heat_capacity_that_carries_half_the_heat": 0.88}, "heat_carriers_along_the_worst_direction": {"median_speed_km_per_s": 2.4, "median_lifetime_ps": 9.3, "percent_of_heat_capacity_that_carries_half_the_heat": 0.3}, "frequency_below_which_heat_is_carried_cm-1": {"50%": 76, "90%": 281}, "percent_of_heat_by_frequency_cm-1": {"0 to 50": 25, "50 to 100": 32, "100 to 150": 21, "150 to 200": 7, "200 to 250": 3, "250 to 300": 4, "300 to 350": 3, "over 350": 4}, "percent_of_heat_by_branch": {"1": 20, "2": 19, "3": 11, "4": 1, "5": 1, "6": 1, "7 to 114": 46}, "modes_that_carry_the_most_heat": [{"branch": 3, "at": "q = (1/3, 0, 0)", "equivalent_wavevectors": 4, "frequency_cm-1": 63, "speed_km_per_s": 5.8, "lifetime_ps": 9.4, "percent_of_heat": 5.8}, {"branch": 2, "at": "q = (1/3, 0, 1/5)", "equivalent_wavevectors": 8, "frequency_cm-1": 52, "speed_km_per_s": 3.3, "lifetime_ps": 18, "percent_of_heat": 5.7}, {"branch": 1, "at": "q = (1/3, 0, 0)", "equivalent_wavevectors": 4, "frequency_cm-1": 34, "speed_km_per_s": 4.9, "lifetime_ps": 12, "percent_of_heat": 5.1}, {"branch": 2, "at": "q = (1/3, 0, 0)", "equivalent_wavevectors": 4, "frequency_cm-1": 42, "speed_km_per_s": 3.2, "lifetime_ps": 26, "percent_of_heat": 5.0}, {"branch": 1, "at": "q = (1/3, 0, 1/5)", "equivalent_wavevectors": 8, "frequency_cm-1": 43, "speed_km_per_s": 3.9, "lifetime_ps": 12, "percent_of_heat": 4.9}, {"branch": 3, "at": "q = (0, 0, 1/5)", "equivalent_wavevectors": 2, "frequency_cm-1": 56, "speed_km_per_s": 5.7, "lifetime_ps": 26, "percent_of_heat": 4.2}, {"branch": 2, "at": "q = (0, 0, 1/5)", "equivalent_wavevectors": 2, "frequency_cm-1": 29, "speed_km_per_s": 3.8, "lifetime_ps": 42, "percent_of_heat": 3.1}, {"branch": 1, "at": "q = (0, 0, 1/5)", "equivalent_wavevectors": 2, "frequency_cm-1": 29, "speed_km_per_s": 3.8, "lifetime_ps": 42, "percent_of_heat": 3.1}], "heat_capacity_weighted_anharmonic_linewidth_percent_of_frequency": 1.4, "cubic_forces_at_classical_thermal_displacements_percent_of_harmonic": 17, "four_phonon_percent_of_heat_carrying_phonons_scattering": 10, "tunnelling_percent_of_conductivity": 10}, "structure": {"cell": {"a": 9.834, "c": 8.823}, "sites": [["Ba", "4e", 0, 0, 0.2115], ["Co", "16i", 0.1522, 0.3292, 0.1662], ["Sb", "8h", 0.1601, 0.6463, 0], ["O", "8h", 0.1486, 0.1983, 0], ["O", "8h", 0.1594, 0.4492, 0], ["O", "16i", 0.0402, 0.6708, 0.1741], ["O", "16i", 0.1554, 0.2006, 0.332]], "relaxed_in": "r²SCAN+U (U = 2.3 eV on Co)", "starting_structure": "a guess, made by putting other elements into another crystal's structure, and relaxing or resizing it with learned potentials"}, "ground_state": {"method": "r²SCAN+U", "program": "dft", "energy_above_hull_meV_per_atom": 7, "magnetic_order": "none"}, "notes_on_the_results": {"notes": ["The conductivity would be 11% higher without four-phonon scattering, and unchanged in the relaxation-time approximation.", "Our own correction for the longest sound waves, which phono3py's mesh samples poorly, gives 15% of the conductivity.", "The grains' walls are taken to scatter every phonon. The conductivity in grains includes 0.56 W/(m K) of tunnelling, which was calculated again with the walls' scattering added to the modes' widths. The values by axis within one grain include tunnelling.", "Tunnelling isn't calculated again for the mean values without four-phonon scattering and with one isotope of each element, but is held at 0.56 W/(m K).", "By the fitted force constants, the lowest optical mode at Γ is 70 cm⁻¹, moving the atoms mostly along c, with 82% of its kinetic energy on Ba; and the lowest mode of the waves that double the cell, at q = (1/2, 1/2, 0), is 59 cm⁻¹, moving the atoms mostly perpendicular to c, with 35% of its kinetic energy on O (16% on O3), 33% on Sb and 31% on Co. A mode can be low because its atoms are heavy, so these shares needn't show which atom is held most loosely.", "A separate calculation of its harmonic spectrum, by frozen waves, found no imaginary mode at its own wavevectors."]}, "run_times": {"this_property": ["Drawing of randomly displaced supercells: 3 s on 4 vCPUs (Intel Xeon).", "r²SCAN+U single point, 42 runs: from 10 s (152 atoms, 1 k-point) to 2.4 min (190 atoms, 2×2×2 k-mesh) on 16 vCPUs (Intel Xeon), summing to 30 min.", "r²SCAN+U DFPT permittivity and Born charges with their ground state (38 atoms, 32 k-points, further k-points of its own for the field's response): 78 s on 16 vCPUs (Intel Xeon).", "phono3py and FourPhonon, phonon Boltzmann transport with three-phonon scattering and randomly sampled four-phonon processes, after a fit of force constants to given forces (38 atoms, 90 three-phonon q-points): 5.0 min on 16 vCPUs (AMD EPYC).", "Together these used 9.6 vCPU-hours."]}}